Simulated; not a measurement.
{"formula": "NiPdIrO6", "space_group": "P-31c", "property": "orbital make-up of the electronic states", "method": {"name": "r²SCAN+U (U = 2.4 eV on Ni), with Löwdin's projections of the states", "program": "our DFT code", "known_error": "In our tests on eleven compounds of Cr to Ni, VASP's U, which acts on other orbitals than our DFT code's, gave the d states 1 to 9 points more of the valence edge, in one made the lowest empty state another band's, and moved the d states' centre up by up to 0.4 eV and the anion's p down by up to 0.6 in the five where those were compared, while another choice of orbitals often changes a share by 10 to 60% of itself."}, "notes": ["Our DFT code projects the states on free atoms' orbitals, made orthogonal by Löwdin's method, and our own script averages over energy, so counts and shares are approximate.", "A shell's centre is the mean energy of the middle 80% of its filled states, over all its element's atoms, and its marks are the means around their 10% and 90% points. Its count includes its share of the bonds, so a formally empty shell has one too.", "What a shell has below the lowest energy that is counted, as in the 2s bands of N, O and F, is left out, so its count can be short.", "Energies are from the valence-band top, and states are counted down to −12 eV. A shell may have gaps between its marks, so its centre is a mean and needn't be a level. Weight in a distant band can pull a mark far out, and the centre too.", "The U lowers the filled states of the shell that it acts on and raises the empty ones, so these figures depend on its size.", "The shares of the highest filled and the lowest empty state are means over any states that are degenerate with them. Those within 0.3 eV can differ, since a flatter band nearby can outweigh that state.", "The rest of the states lies in shells that aren't named, such as most elements' outer s, or in no orbital, as between the atoms. Most metals' empty p shells aren't projected on, so their neighbours' counts and shares take in part of that weight.", "These states are calculated without spin–orbit coupling, which would split Ir 5d, and could mix or swap the make-up of the band edges.", "The remaining notes are on the crystal's structure and ground state.", "The magnetic orders were compared without spin–orbit coupling, which is strong on Ir, and can change which is lowest.", "r²SCAN+U can choose the wrong magnetic order, or give one to a crystal that really has none."], "caution": "The crystal's structure or ground state is in some doubt; see the notes after the results.", "structure": {"cell": {"a": 5.051, "c": 8.657}, "sites": [["Ni", "2b", 0, 0, 0], ["Pd", "2c", "1/3", "2/3", 0.25], ["Ir", "2d", "2/3", "1/3", 0.25], ["O", "12i", 0.0091, 0.3529, 0.6274]], "relaxed_in": "r²SCAN+U (U = 2.4 eV on Ni)", "starting_structure": "a calculated one from the Alexandria database"}, "values": {"filled_shells": {"Ni 3d": {"electrons_per_atom": 8.1, "centre_eV": -3.3, "lower_mark_eV": -5.8, "upper_mark_eV": -1.6}, "Pd 4d": {"electrons_per_atom": 7.8, "centre_eV": -4.21, "lower_mark_eV": -7.0, "upper_mark_eV": -1.1}, "Ir 5d": {"electrons_per_atom": 6.1, "centre_eV": -4.93, "lower_mark_eV": -7.4, "upper_mark_eV": -0.7}, "O 2p": {"electrons_per_atom": 4.8, "centre_eV": -3.7, "lower_mark_eV": -7.0, "upper_mark_eV": -0.8}}, "shares_within_0.3_eV_of_the_valence_band_top_percent": {"O 2p": 67, "Ir 5d": 18, "Pd 4d": 10, "Ni 3d": 3, "the rest": 2}, "shares_within_0.3_eV_of_the_conduction_band_bottom_percent": {"Ir 5d": 45, "O 2p": 41, "Pd 4d": 7, "Ni 3d": 1, "the rest": 6}, "shares_of_the_highest_filled_state_percent": {"O 2p": 79, "Pd 4d": 16, "Ni 3d": 2, "Ir 5d": 1, "the rest": 1}, "shares_of_the_lowest_empty_state_percent": {"Ir 5d": 50, "O 2p": 39, "Pd 4d": 4, "the rest": 7}, "other_spins_edge_below_the_valence_band_top_eV": 0.02, "other_spins_edge_above_the_conduction_band_bottom_eV": 1.56, "top_and_bottom_have_opposite_spins": false}, "ground_state": {"method": "r²SCAN+U", "program": "our DFT code", "energy_above_hull_meV_per_atom": 85, "magnetic_order": "ferrimagnetic", "kind_of_order_is_decided_in_this_method": false}, "notes_on_the_results": {"notes": ["The remaining notes are on the crystal's structure and ground state.", "The magnetic order is undecided, since the lowest states are too close to rank with confidence.", "The gap depends on the order: in r²SCAN+U and on the same k-points, another state, with opposed spins and no net moment, has a gap that is 0.23 eV wider.", "The electrons with a U may settle in several states, and this is the lowest that a search found in this cell.", "The crystal has moments on Ir, which has no U, and in our tests on such compounds so narrow a gap in r²SCAN+U was typically a seventh of HSE06's."]}, "run_times": {"this_property": ["Our DFT code, r²SCAN+U single point with density of states (18 atoms, 196 k-points, 1,183-point k-mesh for the density of states, spin-polarised): 54 s on 16 vCPUs (Intel Xeon)."]}}